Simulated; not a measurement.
{"formula": "FeRhAs6", "space_group": "C2/m", "property": "magnetic ground state among collinear orders", "method": {"name": "r²SCAN", "program": "dft", "known_error": "On metals of V to Ni other than oxides and halides in our tests, it told rightly whether a magnet has a net moment or is an antiferromagnet in 82 of 96, made strong magnets' net moments 14% too large on average, and gave moments to 13 of 22 that have no magnetic order. Its competing phases and elements may have used any of our builds. Put on one zero, their energies agreed within 0.13 meV per atom in nine of ten, but about one magnetic run in fifty ended in another state."}, "notes": ["The moments are spins alone, and a site's is that within a sphere whose radius is about 0.4 of its atom's shortest bond.", "r²SCAN puts the magnetic metals Cr, Fe and Co too low in energy beside many of their compounds, so one that has been made can seem unstable, most of all where that element is among its competing phases.", "Plain r²SCAN's moments in the antiferromagnetic metals that we tested were about right where the measured ones are large, but 1 to 2 μB too high where those are about 2 μB or less. Plain r²SCAN also gives moments, small or large, to many metals that have no magnetic order."], "caution": "Some of these results are doubtful; see the notes after them.", "structure": {"cell": {"a": 11.876, "b": 8.405, "c": 8.399, "beta": 134.99}, "sites": [["Fe", "4e", 0.25, 0.25, 0], ["Rh", "4f", 0.25, 0.25, 0.5], ["As", "4i", 0.1439, 0, 0.2957], ["As", "4i", 0.1515, 0, 0.9979], ["As", "8j", 0.0054, 0.3473, 0.6534], ["As", "8j", 0.1532, 0.3524, 0.1476]], "relaxed_in": "r²SCAN", "starting_structure": "a calculated one from the Alexandria database"}, "values": {"magnetic_order": "antiferromagnetic", "kind_of_order_is_decided_in_this_method": true, "net_moment_μB_per_formula_unit": 0.0, "site_moments_μB": {"Fe": [1.2, -1.2]}, "list_of_orders": [{"order": "the ground state's order (spins opposed in all of the Fe–Fe pairs at 4.20 Å and none at 5.94 Å)", "energy_meV_per_magnetic_atom": -8.7}, {"order": "spins opposed in all of the Fe–Fe pairs at 4.20 Å and half at 5.94 Å", "energy_meV_per_magnetic_atom": -6.4}, {"order": "spins opposed in all of the Fe–Fe pairs at 4.20 Å and all at 5.94 Å", "energy_meV_per_magnetic_atom": -6.1}, {"order": "parallel spins", "energy_meV_per_magnetic_atom": 0}]}, "ground_state": {"method": "r²SCAN", "program": "dft", "energy_above_hull_meV_per_atom": 9}, "notes_on_the_results": {"notes": ["By their coarse meshes of k-points, the list's energies can be several meV off.", "Spins are opposed in all of the Fe–Fe pairs at 4.20 Å and in none at 5.94 Å. The spins form alternating (010) layers, 4.2 Å apart.", "This is the lowest state found from 14 collinear starts. The list's distances and energies, per Fe, are from rougher runs with fewer k-points, on the structure relaxed from parallel spins. With the full k-points, and relaxed only where that promised a gain, this state lies 9.8 meV per Fe below parallel spins. Relaxing this order promised next to no gain, so its structure is the one to which the parallel start relaxed. The list leaves out further states, from +1.5 up.", "The ground state's bands, in r²SCAN, touch or overlap only slightly, and that functional can close a real gap."]}}